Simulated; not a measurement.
{"formula": "BaGdF5", "space_group": "C2/c", "property": "band gap", "method": {"name": "HSE06, without phonons or spin–orbit coupling", "program": "dft", "known_error": "In our tests on 19 halides to which it gave over 6 eV, HSE06 was 2 eV narrower than the measured gap on average."}, "notes": ["HSE06 with spin–orbit coupling isn't set up here for magnets.", "The remaining notes are on the crystal's structure and ground state.", "r²SCAN can choose the wrong magnetic order, or give one to a crystal that really has none."], "caution": "The crystal's structure or ground state is in some doubt; see the notes after the results.", "structure": {"cell": {"a": 4.453, "b": 16.323, "c": 5.929, "beta": 92.72}, "sites": [["Ba", "4e", 0, 0.1738, 0.25], ["Gd", "4e", 0, 0.4255, 0.25], ["F", "4e", 0, 0.8798, 0.25], ["F", "8f", 0.0107, 0.3145, 0.008], ["F", "8f", 0.2291, 0.4642, 0.5956]], "relaxed_in": "r²SCAN", "starting_structure": "a guess, made by putting other elements into another crystal's structure, and relaxing or resizing it with learned potentials"}, "values": {"band_gap_eV": 9.28, "gap_type": "direct", "valence_top_at": "Γ", "conduction_bottom_at": "Γ", "least_direct_gap_eV": 9.28, "band_gap_with_spin_orbit_eV": null}, "ground_state": {"method": "r²SCAN", "program": "dft", "energy_above_hull_meV_per_atom": 0, "band_gap_eV": 6.37, "magnetic_order": "ferromagnetic", "kind_of_order_is_decided_in_this_method": false}, "notes_on_the_results": {"notes": ["Both edges belong to the majority spin.", "The remaining notes are on the crystal's structure and ground state.", "The magnetic order is undecided, since the lowest states are too close to rank with confidence.", "The gap depends on the order: in r²SCAN and on the same k-points, another state, with opposed spins and no net moment, has a gap that is 0.09 eV wider."]}, "run_times": {"this_property": ["HSE06 single point with band energies (14 atoms, 36 k-points, bands at 5 k-points, spin-polarised): 42 s on 16 vCPUs (Intel Xeon)."]}}